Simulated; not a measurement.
{"formula": "Fe3P", "space_group": "I-4", "property": "electric field gradients and quadrupole couplings", "method": {"name": "r²SCAN", "program": "dft", "known_error": "In our tests on 74 crystals, none a known magnet or with a U, 83 quadrupole couplings lay typically 10% from the measured ones, but small ones can be far off, and in four salts with nearly degenerate d orbitals Fe's Mössbauer splittings were mostly 1.6 to 3 times too large."}, "notes": ["The gradients are for atoms at rest. Vzz is the tensor's principal value of largest size. A site's number counts its element's sites in the structure's order.", "The gradients are those of the magnetic state, whose order, uneven filling of the orbitals or slight distortion can give a site a gradient or an asymmetry that the structure's symmetry forbids. Where it makes a site's atoms differ, the largest is given.", "The remaining notes are on the crystal's structure and ground state.", "r²SCAN can give a metal moments that are too large, or that the real one lacks, and can choose the wrong order."], "caution": "Some of these results are doubtful; see the notes after them.", "values": {"sites": {"Fe1": {"Vzz_1e21_V_per_m2": 2.58, "asymmetry": 0.73, "Vzz_axis": "at 25° to its shortest bond (to P)"}, "Fe2": {"Vzz_1e21_V_per_m2": 2.84, "asymmetry": 0.86, "Vzz_axis": "at 42° to its shortest bond (to P)"}, "Fe3": {"Vzz_1e21_V_per_m2": -4.24, "asymmetry": 0.47, "Vzz_axis": "at 62° to its shortest bond (to P)"}, "P": {"Vzz_1e21_V_per_m2": 2.3, "asymmetry": 0.42}}}, "structure": {"cell": {"a": 9.115, "c": 4.377}, "sites": [["Fe", "8g", 0.0121, 0.1422, 0.2465], ["Fe", "8g", 0.0855, 0.5991, 0.0123], ["Fe", "8g", 0.1859, 0.7121, 0.4904], ["P", "8g", 0.0252, 0.2086, 0.7445]], "relaxed_in": "r²SCAN", "starting_structure": "a calculated one from the Materials Project"}, "ground_state": {"method": "r²SCAN", "program": "dft", "energy_above_hull_meV_per_atom": 0, "magnetic_order": "ferromagnetic"}, "notes_on_the_results": {"notes": ["By Löwdin's projections, Fe1's d orbitals hold 6.97 electrons, and dxy + dx²−y² − (dxz + dyz)/2 − dz² is +0.08, with z along the axis of Vzz; Fe2's d orbitals hold 6.80 electrons, and dxy + dx²−y² − (dxz + dyz)/2 − dz² is +0.09, with z along the axis of Vzz; Fe3's d orbitals hold 6.80 electrons, and dxy + dx²−y² − (dxz + dyz)/2 − dz² is −0.11, with z along the axis of Vzz. These counts move charge from anions to cations, so they compare only between sites with like neighbours, and to about 0.03 electron. A positive imbalance makes Vzz more positive, but uneven p orbitals, which aren't counted, often outweigh it.", "At P, a coarser mesh of k-points may change the gradient by up to a quarter, or by 0.04 × 10²¹ V/m² where it is small.", "Where the asymmetry is near 1, Vzz's sign and axis say little."]}, "run_times": {"this_property": ["r²SCAN single point with electric field gradients, 2 runs (16 atoms, spin-polarised): 1.9 min (648 k-points) and 2.4 min (1,029 k-points) on 16 vCPUs (AMD EPYC).", "r²SCAN single point (16 atoms, 648 k-points, spin-polarised): 2.0 min on 16 vCPUs (AMD EPYC).", "Together these used 1.7 vCPU-hours."]}}